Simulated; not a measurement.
{"title": "Co-reactant's ligand exchange, on hydroxylated wurtzite ZnO(0001), with 5.6 bridging OH per nm²: first ZnEt₂ binds at O–H and loses Et as C₂H₆; and in this step H₂O replaces the grafted group's Et with OH, releasing C₂H₆", "sort": "co-reactant's ligand exchange", "process": "Steps of this sort occur in a co-reactant's half-cycle of atomic layer deposition. These molecules and this surface are one of many combinations that were calculated for comparison, and need not be a working process.", "equation": "O–ZnEt* + H₂O → O–Zn(OH)* + C₂H₆", "notation": "A star marks what is bound to the surface. The atoms before a grafted atom count the surface's hydrogens that its ligands have taken, and it may be bonded to more. Et is ethyl.", "surface": "hydroxylated wurtzite ZnO(0001), with 5.6 bridging OH per nm², carrying the product of O–H* + ZnEt₂ → O–ZnEt* + C₂H₆. Its Zn atom is bonded to one O and one OH of the face's own", "molecules": ["ZnEt₂, diethylzinc (DEZ)", "H₂O, water", "C₂H₆, ethane"], "series": [{"series": "on several surfaces: first ZnEt₂ binds at X–H and loses Et as C₂H₆; and in this step H₂O replaces the grafted group's Et with OH, releasing C₂H₆", "what_changes": "the surface", "here": "hydroxylated wurtzite ZnO(0001), with 5.6 bridging OH per nm²"}, {"series": "on hydroxylated wurtzite ZnO(0001), with 5.6 bridging OH per nm²: first ZnL₂ binds at O–H and loses L as HL; and in this step H₂O replaces the grafted group's L with OH, releasing HL", "what_changes": "the ligand L", "here": "Et"}], "method": {"slab": "The slab was cut from the bulk crystal, with 4 bilayers, of which the lowest 2 are held. It has one OH for every two top Zn, at places that were sought with the learned potential PET-MAD and ranked in r²SCAN+rVV10. Its back has H on half of the O, which fills its bands. The cell has r²SCAN+rVV10's own lattice constants. The slab is undoped, so the field of the crystal's spontaneous polarisation isn't screened by carriers. For this record DFT relaxed all but the 54 held atoms of the slab's 121 (Zn₄₉C₂H₁₆O₅₄), in a periodic cell of 11.17 by 11.17 Å at 120° (1.08 nm²) that is 30 Å high.", "dft": "Plane-wave PAW DFT in our DFT code, with a cutoff of 540 eV (around which the plane waves fade out), the Γ point alone, Gaussian smearing of 0.01 eV and a dipole correction. Each gas is one molecule in a box, at the same cutoff. Structures were converged on r²SCAN+rVV10's own forces, to 0.03 eV/Å unless a doubt says otherwise, by our optimiser, in which a learned potential only chooses the next point. Each energy is then a single point with a search for lower electronic states, magnetic ones included. The values in HSE06-D3(BJ), rev-vdW-DF2, RPBE and ωB97M-V are such single points on r²SCAN+rVV10's structures, and not those methods' own minima or saddles. RPBE has no dispersion term, so can put a state that dispersion binds, as it does a large adsorbed molecule, far too high.", "search": "Paths were searched with the potential PET-MAD (PET-MAD-S 1.6, learned from r²SCAN without spin), with D3(BJ) added. From 3 choices of reacting atoms it relaxed 224 poses with the bonds half made, tried to climb from 32 of them to saddles, and drove the bonds from 20 other starts, and found 46 paths, repeats included. The choices were of these sorts: at the grafted Zn, with the molecule's hydrogen going straight to the Et; at the grafted Zn, with the molecule's proton passed on by an OH bonded to three Zn; at the grafted Zn, with the molecule's proton passed on by an OH bonded to two Zn. A second learned potential made 162 further searches for saddles and relaxed 200 poses of the adsorbed gas. 8 of the lowest paths were then tried in DFT. The record gives one that runs downhill from the gas if there is one, and otherwise the lowest, preferring those without side reactions. Each saddle has a negative curvature in DFT, and was followed down on both sides. A lower path, or another reaction altogether, may exist. Any barrier between the gas and the path's start wasn't searched for in DFT.", "zero_point_terms": "They are harmonic, from the vibrations of 14 atoms at and around the reacting bonds, with all the others held. Each is for r²SCAN+rVV10's own states, and needn't suit a method whose value is between others.", "warnings": "The optimiser's points go through the program's interface for dynamics, which can warn of a trajectory's energy whenever the search jumps to an unrelated structure. A real change of electronic state at a given structure shows against its single point, and is then listed as a doubt."}, "known_errors": ["This sort of step missed our check against measurements. Against 4 measured apparent activation energies, of silanes with silica's OH and of water with Al–CH₃, with zero-point terms added, r²SCAN+rVV10 was off by 0.27 eV on average (31% of their mean size), and too low in 2. On the same structures the error was 0.26 eV (30%) in HSE06-D3(BJ), 0.28 eV (33%) in rev-vdW-DF2, 0.48 eV (56%) in RPBE. Of 5 differences over 0.3 eV between those cases, r²SCAN+rVV10 had the right sign in 3, and was off by 0.45 eV (55%) on average. One reference was measured in supercritical CO₂, and one is our slope through two measured rates. No barrier of a metal precursor, or on a nitride, was checked. As a rough test of energies, one molecule's ligand exchanges in r²SCAN+rVV10 released this share of a whole cycle's measured heat, which includes the film's condensation: 72% for Al₂O₃.", "In 97 random steps of this kind, searched with one potential, a second search with twice the tries found a path more than 0.1 eV lower, or one with no barrier, in 16, where barriers averaged 0.9 eV. Three slower ones hadn't ended, and neither search can find a mechanism that wasn't among its routes.", "On our structures, mostly of non-metals, VASP's single points repeated 133 of r²SCAN+rVV10's barriers to 0.008 eV on average (1% of their mean size), and 159 reaction energies to 0.012 eV (1%). A finer k-mesh moved such values by under 0.01 eV on average (under 1%), and by 0.17 eV at most.", "Energies are electronic ones, extrapolated to no smearing, with no zero-point, thermal or entropy terms and no spin–orbit coupling. They hold for this slab and coverage, and the slab's size wasn't varied for this case."], "doubts": ["Some of these results are doubtful; see the notes after them."], "reacting_bonds": {"site_and_mechanism": "at the grafted Zn, with the molecule's hydrogen going straight to the Et", "bonds_to_form": ["H123–C116", "Zn114–O122"], "bonds_to_break": ["O122–H123", "Zn114–C116"]}, "outcome": "One saddle was found on the path.", "values": [{"quantity": "barrier", "definition": "The energy of the saddle less that of the adsorbed complex. The path itself starts 0.13 eV above the latter, and no barrier between those two was calculated.", "eV": {"r²SCAN+rVV10": 1.07, "HSE06-D3(BJ)": 1.13, "rev-vdW-DF2": 1.07, "RPBE": 1.28, "ωB97M-V": 1.19}, "agreement": "The slab's 4 methods with dispersion span 0.12 eV, or 11% of r²SCAN+rVV10's value.", "zero_point_term_to_add_eV": {"r²SCAN+rVV10": -0.13}}, {"quantity": "saddle's energy from the gas", "definition": "The energy of the saddle less that of the reactants apart. It's negative where the saddle lies below the gas's level.", "eV": {"r²SCAN+rVV10": -0.17, "HSE06-D3(BJ)": -0.06, "rev-vdW-DF2": -0.05, "RPBE": 0.52, "ωB97M-V": 0.06}, "agreement": "The slab's 4 methods with dispersion disagree on the sign, and span 0.23 eV, or 135% of r²SCAN+rVV10's value. RPBE, without dispersion, has the opposite sign to r²SCAN+rVV10.", "zero_point_term_to_add_eV": {"r²SCAN+rVV10": 0.02}}, {"quantity": "reverse barrier", "definition": "The energy of the saddle less that of the path's end.", "eV": {"r²SCAN+rVV10": 1.21, "HSE06-D3(BJ)": 1.19, "rev-vdW-DF2": 1.11, "RPBE": 1.12, "ωB97M-V": 1.38}, "agreement": "The slab's 4 methods with dispersion span 0.27 eV, or 22% of r²SCAN+rVV10's value.", "zero_point_term_to_add_eV": {"r²SCAN+rVV10": -0.13}}, {"quantity": "adsorption energy", "definition": "The energy of the adsorbed complex less that of the reactants apart. It's negative where the gas binds. The value includes a change of the surface's own, in which Zn91–O108 parted. Only places near the reacting sites were searched.", "eV": {"r²SCAN+rVV10": -1.24, "HSE06-D3(BJ)": -1.18, "rev-vdW-DF2": -1.12, "RPBE": -0.76, "ωB97M-V": -1.13}, "agreement": "The slab's 4 methods with dispersion agree on the sign, and span 0.12 eV, or 10% of r²SCAN+rVV10's value. RPBE, without dispersion, has the same sign as r²SCAN+rVV10.", "zero_point_term_to_add_eV": {"r²SCAN+rVV10": 0.15}}, {"quantity": "reaction energy", "definition": "The energy of the products apart less that of the reactants apart. It's negative where the step releases energy. The surface after was relaxed from this path's end, and may not be in its lowest form.", "eV": {"r²SCAN+rVV10": -1.0, "HSE06-D3(BJ)": -0.9, "rev-vdW-DF2": -0.9, "RPBE": -0.9, "ωB97M-V": -0.95}, "agreement": "The slab's 4 methods with dispersion agree on the sign, and span 0.10 eV, or 10% of r²SCAN+rVV10's value. RPBE, without dispersion, has the same sign as r²SCAN+rVV10.", "zero_point_term_to_add_eV": {"r²SCAN+rVV10": 0.13}}, {"quantity": "reaction energy before anything leaves", "definition": "The energy of the path's end less that of the reactants apart.", "eV": {"r²SCAN+rVV10": -1.38, "HSE06-D3(BJ)": -1.25, "rev-vdW-DF2": -1.16, "RPBE": -0.6, "ωB97M-V": -1.32}, "agreement": "The slab's 4 methods with dispersion agree on the sign, and span 0.22 eV, or 16% of r²SCAN+rVV10's value. RPBE, without dispersion, has the same sign as r²SCAN+rVV10.", "zero_point_term_to_add_eV": {"r²SCAN+rVV10": 0.15}}, {"quantity": "desorption energy of what leaves", "definition": "The energy of the products apart less that of the path's end. It includes the surface's relaxation afterwards, and no barrier to it was searched for.", "eV": {"r²SCAN+rVV10": 0.38, "HSE06-D3(BJ)": 0.35, "rev-vdW-DF2": 0.26, "RPBE": -0.3, "ωB97M-V": 0.37}, "agreement": "The slab's 4 methods with dispersion agree on the sign, and span 0.12 eV, or 32% of r²SCAN+rVV10's value. RPBE, without dispersion, has the opposite sign to r²SCAN+rVV10.", "zero_point_term_to_add_eV": {"r²SCAN+rVV10": -0.03}}], "rate_constants": {"about": "log₁₀ of rates in s⁻¹ over one saddle at one site, by harmonic transition-state theory. Each takes its method's energies, and r²SCAN+rVV10's quantum vibrations of the atoms that the zero-point terms cover, with those under 50 cm⁻¹ raised to that. The spread is that of the methods with dispersion. It isn't the whole error, since tunnelling, other paths, anharmonic motion and the other atoms' entropy are left out. None is given where a barrier is too low for the theory, or from a molecule that the method binds by under 3kT. They haven't been checked against measurements, and aren't rates of growth or etching.", "tables": [{"of": "From the gas over the saddle. It's for a free site and an ideal gas at 1 Torr, and holds while adsorbed molecules mostly desorb again. None is given where they would mostly fill the site.", "rates": [{"celsius": 200, "log10_per_second": {"r²SCAN+rVV10": null, "HSE06-D3(BJ)": 1.4, "rev-vdW-DF2": 1.3, "RPBE": -4.8, "ωB97M-V": 0.1}}, {"celsius": 300, "log10_per_second": {"r²SCAN+rVV10": 2.2, "HSE06-D3(BJ)": 1.2, "rev-vdW-DF2": 1.1, "RPBE": -3.9, "ωB97M-V": 0.2}, "spread_in_decades": 2.0}, {"celsius": 400, "log10_per_second": {"r²SCAN+rVV10": 1.9, "HSE06-D3(BJ)": 1.1, "rev-vdW-DF2": 1.0, "RPBE": -3.2, "ωB97M-V": 0.2}, "spread_in_decades": 1.7}]}, {"of": "From the adsorbed complex over the saddle. The molecule can desorb instead, so this doesn't rank gases by how readily they react.", "rates": [{"celsius": 100, "log10_per_second": {"r²SCAN+rVV10": -0.5, "HSE06-D3(BJ)": -1.2, "rev-vdW-DF2": -0.5, "RPBE": -3.3, "ωB97M-V": -2.2}, "spread_in_decades": 1.7}, {"celsius": 200, "log10_per_second": {"r²SCAN+rVV10": 2.2, "HSE06-D3(BJ)": 1.6, "rev-vdW-DF2": 2.3, "RPBE": 0.0, "ωB97M-V": 0.9}, "spread_in_decades": 1.4}, {"celsius": 300, "log10_per_second": {"r²SCAN+rVV10": 4.0, "HSE06-D3(BJ)": 3.5, "rev-vdW-DF2": 4.0, "RPBE": 2.2, "ωB97M-V": 2.9}, "spread_in_decades": 1.1}, {"celsius": 400, "log10_per_second": {"r²SCAN+rVV10": 5.3, "HSE06-D3(BJ)": 4.9, "rev-vdW-DF2": 5.3, "RPBE": 3.7, "ωB97M-V": 4.3}, "spread_in_decades": 1.0}]}, {"of": "Backwards from the path's end over the saddle. The molecule can desorb instead, so this doesn't rank gases by how readily they react.", "rates": [{"celsius": 100, "log10_per_second": {"r²SCAN+rVV10": -2.9, "HSE06-D3(BJ)": -2.5, "rev-vdW-DF2": -1.5, "RPBE": null, "ωB97M-V": -5.1}, "spread_in_decades": 3.6}, {"celsius": 200, "log10_per_second": {"r²SCAN+rVV10": 0.2, "HSE06-D3(BJ)": 0.5, "rev-vdW-DF2": 1.3, "RPBE": null, "ωB97M-V": -1.6}, "spread_in_decades": 2.9}, {"celsius": 300, "log10_per_second": {"r²SCAN+rVV10": 2.2, "HSE06-D3(BJ)": 2.4, "rev-vdW-DF2": 3.1, "RPBE": null, "ωB97M-V": 0.7}, "spread_in_decades": 2.4}, {"celsius": 400, "log10_per_second": {"r²SCAN+rVV10": 3.6, "HSE06-D3(BJ)": 3.8, "rev-vdW-DF2": 4.4, "RPBE": null, "ωB97M-V": 2.4}, "spread_in_decades": 2.0}]}]}, "notes": ["A separate search over sites and conformers found no product of this equation alone that lies more than 0.05 eV below this path's."], "states": {"about": "All of these are r²SCAN+rVV10's, unless a key names another method. An atom's number is its place in the cell, and a bonded neighbour is any atom within about 1.3 times the sum of the covalent radii, which at a saddle can be a mere contact. Energies count from the surface before the step, with any arriving gas far away. An imaginary wavenumber is from DFT's curvature along a direction that the optimiser's model gave, so its size is a lower limit. Stiff vibrations are the harmonic ones above 1300 cm⁻¹, of the atoms around the reacting bonds alone. A slab's gap and edges are those of the whole thin slab at its k-points, surface states and underside included, so they aren't the material's own. Where a molecule has no bound empty level, its LUMO is a state of its box. The dipole is the whole cell's, and is positive where its positive end is on top.", "in_order": [{"state": "the surface before the step", "is": "a minimum", "lengths_Å": {"Zn114–C116": 1.96}, "bonded_neighbours_Å": {"Zn114": "O106 1.87, O105 2.02, C116 1.96", "C116": "H121 1.09, H120 1.10, C115 1.53, Zn114 1.96"}, "bader_charges_e": {"Zn114": 1.01, "C116": -0.27}, "gap_eV": {"r²SCAN+rVV10": 1.57, "HSE06-D3(BJ)": 2.75}, "band_edges_from_the_vacuum_eV": {"r²SCAN+rVV10": {"highest_filled": -4.95, "lowest_empty": -3.38}, "HSE06-D3(BJ)": {"highest_filled": -5.64, "lowest_empty": -2.89}}, "dipole_e_Å": -0.09}, {"state": "the arriving gas", "is": "a molecule of H₂O", "lengths_Å": {"O122–H123": 0.96}, "stiff_vibrations_per_cm": [1642, 3811, 3913], "bonded_neighbours_Å": {"O122": "H123 0.96, H124 0.96", "H123": "O122 0.96"}, "bader_charges_e": {"O122": -1.13, "H123": 0.57}, "homo_lumo_gap_eV": {"r²SCAN+rVV10": 7.22, "HSE06-D3(BJ)": 7.97}}, {"state": "the adsorbed complex", "is": "a minimum off the path, the lowest that was found with the gas whole, which may lie at another site", "energy_eV": -1.24, "lengths_Å": {"O122–H123": 0.99, "O122–Zn91": 2.04, "H124–O108": 1.59}, "bonded_neighbours_Å": {"Zn91": "O87 1.97, O82 1.98, O79 1.98, O122 2.04", "O108": "H113 0.96, Zn101 2.04, Zn96 2.25", "O122": "H123 0.99, H124 1.01, Zn91 2.04", "H123": "O122 0.99", "H124": "O122 1.01"}, "bader_charges_e": {"Zn91": 1.3, "O108": -1.24, "O122": -1.26, "H123": 0.62, "H124": 0.64, "sum over the atoms from the gas": 0.0}, "gap_eV": {"r²SCAN+rVV10": 1.6, "HSE06-D3(BJ)": 2.83}, "dipole_e_Å": -0.23, "other_bonds_since_the_reactants": "Zn91–O122 formed, and Zn91–O108 parted"}, {"state": "the path's start", "is": "a minimum", "energy_eV": -1.1, "lengths_Å": {"H123–C116": 3.23, "Zn114–O122": 3.51, "O122–H123": 0.99, "Zn114–C116": 1.94}, "other_bonds_since_the_reactants": "Zn93–O122 formed, and Zn93–O104, Zn93–O107 and Zn96–O108 parted"}, {"state": "the saddle", "is": "a saddle", "energy_eV": -0.17, "lengths_Å": {"H123–C116": 1.37, "Zn114–O122": 2.86, "O122–H123": 1.31, "Zn114–C116": 2.12}, "angles_deg": {"O122–H123–C116": 161, "Zn114–C116–H123": 64, "H123–O122–Zn114": 36, "C116–Zn114–O122": 62}, "imaginary_wavenumber_per_cm": 1114, "bonded_neighbours_Å": {"Zn114": "O106 1.86, O105 1.89, C116 2.12", "C116": "H120 1.09, H121 1.11, H123 1.37, C115 1.53, Zn114 2.12", "O122": "H124 0.97, Zn93 1.98", "H123": "C116 1.37"}, "bader_charges_e": {"Zn114": 1.19, "C116": -0.36, "O122": -1.24, "H123": 0.42}, "gap_eV": {"r²SCAN+rVV10": 1.6, "HSE06-D3(BJ)": 2.85}, "dipole_e_Å": -0.25, "other_bonds_since_the_reactants": "Zn93–O122 formed, and Zn92–O106, Zn93–O104, Zn93–O107 and Zn96–O108 parted"}, {"state": "the path's end", "is": "a minimum", "energy_eV": -1.38, "lengths_Å": {"H123–C116": 1.09, "Zn114–O122": 1.95, "O122–H123": 3.36, "Zn114–C116": 3.53}, "bonded_neighbours_Å": {"Zn114": "O106 1.85, O105 1.92, O122 1.95", "C116": "H120 1.09, H121 1.09, H123 1.09, C115 1.52", "O122": "H124 0.97, Zn114 1.95, Zn93 2.05", "H123": "C116 1.09"}, "bader_charges_e": {"Zn114": 1.23, "C116": 0.03, "O122": -1.23, "H123": -0.02}, "gap_eV": {"r²SCAN+rVV10": 1.59, "HSE06-D3(BJ)": 2.86}, "dipole_e_Å": -0.31, "other_bonds_since_the_reactants": "Zn93–O122 formed, and Zn92–O106, Zn93–O104 and Zn96–O108 parted"}, {"state": "the surface after the step", "is": "a minimum", "lengths_Å": {"Zn114–O122": 1.95}, "stiff_vibrations_per_cm": [3567, 3726], "bonded_neighbours_Å": {"Zn114": "O106 1.85, O105 1.92, O122 1.95", "O122": "H124 0.97, Zn114 1.95, Zn93 2.04"}, "bader_charges_e": {"Zn114": 1.23, "O122": -1.23}, "gap_eV": {"r²SCAN+rVV10": 1.57, "HSE06-D3(BJ)": 2.84}, "band_edges_from_the_vacuum_eV": {"r²SCAN+rVV10": {"highest_filled": -5.39, "lowest_empty": -3.81}, "HSE06-D3(BJ)": {"highest_filled": -6.16, "lowest_empty": -3.33}}, "dipole_e_Å": -0.36, "other_bonds_since_the_reactants": "Zn93–O122 formed, and Zn92–O106, Zn93–O104 and Zn96–O108 parted"}, {"state": "the leaving gas", "is": "a molecule of C₂H₆", "lengths_Å": {"H123–C116": 1.09}, "bonded_neighbours_Å": {"C116": "H120 1.09, H121 1.09, H123 1.09, C115 1.52", "H123": "C116 1.09"}, "bader_charges_e": {"C116": 0.06, "H123": -0.02}, "homo_lumo_gap_eV": {"r²SCAN+rVV10": 8.37, "HSE06-D3(BJ)": 8.77}}]}, "structures": {"about": "Positions in Å of the reacting groups and the atoms that hold them, with the vacuum along +z. The slab is periodic in its plane, so two bonded atoms may be printed a cell apart. The minima and saddles are r²SCAN+rVV10's.", "the path's start": "Zn93 -4.73 4.81 15.37; O105 -1.89 3.73 17.27; O106 -0.23 6.23 16.65; Zn114 -1.18 5.56 18.09; C115 -2.96 7.17 19.67; C116 -2.05 5.95 19.78; H117 -3.47 7.39 20.62; H118 -2.40 8.08 19.40; H119 -3.74 7.03 18.91; H120 -2.63 5.07 20.08; H121 -1.30 6.11 20.56; O122 -4.48 4.60 17.40; H123 -3.57 4.22 17.51; H124 -5.12 3.81 17.45", "the saddle": "Zn93 -4.72 4.81 15.46; O105 -1.88 3.02 17.26; O106 -0.45 5.93 16.82; Zn114 -1.59 4.81 17.77; C115 -2.92 7.37 18.78; C116 -2.74 5.90 19.17; H117 -2.82 8.05 19.63; H118 -2.18 7.66 18.03; H119 -3.91 7.53 18.34; H120 -3.46 5.60 19.93; H121 -1.77 5.77 19.68; O122 -4.42 4.89 17.41; H123 -3.45 5.23 18.22; H124 -4.85 4.05 17.67", "the path's end": "Zn93 -4.73 4.80 15.54; O105 -2.05 2.83 17.21; O106 -0.62 5.83 16.90; Zn114 -1.99 4.73 17.47; C115 -3.14 8.33 18.32; C116 -2.09 7.76 19.26; H117 -2.82 9.27 17.87; H118 -3.34 7.62 17.51; H119 -4.09 8.51 18.83; H120 -1.82 8.48 20.04; H121 -1.19 7.47 18.72; O122 -3.92 4.96 17.41; H123 -2.47 6.87 19.76; H124 -4.30 4.15 17.77"}, "notes_on_the_results": {"doubts": ["In the adsorbed complex, from which the barrier counts, the gas is bonded to Zn91 and not to the reacting site. By the saddle that hold has given way to Zn93–O122, and the value includes that change."]}, "run_times": ["search for the lowest product with the learned potential PET-MAD and D3(BJ), 2 runs (124 to 129 atoms): 197 to 408 s each on 16 vCPUs (Intel Xeon).", "first guesses at the step's saddles with the learned potential PET-MAD and D3(BJ), 2 runs (124 to 129 atoms): 490 to 495 s each on 16 vCPUs (AMD EPYC).", "relaxations with a learned potential, and not DFT, 3 runs (116 to 124 atoms): 36 to 71 s each on one shared H100.", "checks of the proposed structures with the learned potential PET-MAD and D3(BJ), 3 runs (124 to 129 atoms): 30 to 212 s each on 8 vCPUs (Intel Xeon).", "r²SCAN+rVV10 relaxation in our DFT code, with the learned potential PET-MAD choosing the steps, 16 runs (114 to 124 atoms): 30 to 95 s each on 16 vCPUs (AMD EPYC, Intel Xeon).", "r²SCAN+rVV10 single point in our DFT code, with a search for lower electronic states, 19 runs (114 to 124 atoms): 41 to 82 s each on 16 vCPUs (AMD EPYC, Intel Xeon).", "r²SCAN+rVV10 relaxation of a molecule in our DFT code, with the learned potential PET-MAD choosing the steps, 4 runs (3 to 15 atoms): 12 to 36 s each on 8 vCPUs (AMD EPYC).", "r²SCAN+rVV10 single point of a molecule in our DFT code, with a search for lower electronic states, 4 runs (3 to 15 atoms): 15 to 39 s each on 8 vCPUs (AMD EPYC).", "search for the step's paths with the learned potential PET-MAD and D3(BJ) (124 atoms): 3,649 s on 16 vCPUs (AMD EPYC).", "searches for saddles and their ends with a learned potential, and not DFT, 3 runs (124 atoms): 32 to 537 s each on one shared H100.", "turning groups about their bonds, with no energies: 3 s on 4 vCPUs (AMD EPYC).", "r²SCAN+rVV10 search for saddles and their ends in our DFT code, with the learned potential PET-MAD choosing the steps (124 atoms): 1,270 s on 16 vCPUs (AMD EPYC).", "rev-vdW-DF2 single point of a molecule in our DFT code, with a search for lower electronic states, 2 runs (3 to 8 atoms): 11 to 22 s each on 8 vCPUs (AMD EPYC).", "RPBE single point of a molecule in our DFT code, with a search for lower electronic states, 2 runs (3 to 8 atoms): 6 to 13 s each on 8 vCPUs (AMD EPYC).", "HSE06-D3(BJ) single point of a molecule in our DFT code, with a search for lower electronic states, 2 runs (3 to 8 atoms): 12 to 21 s each on 8 vCPUs (AMD EPYC).", "ωB97M-V single point of a molecule in our DFT code, with a search for lower electronic states, 2 runs (3 to 8 atoms): 34 to 56 s each on 8 vCPUs (AMD EPYC).", "rev-vdW-DF2 single point in our DFT code, with a search for lower electronic states (121 atoms): 44 s on 16 vCPUs (AMD EPYC).", "RPBE single point in our DFT code, with a search for lower electronic states (121 atoms): 44 s on 16 vCPUs (AMD EPYC).", "HSE06-D3(BJ) single point in our DFT code, with a search for lower electronic states (121 atoms): 13 s on one H200.", "ωB97M-V single point in our DFT code, with a search for lower electronic states (121 atoms): 27 s on one H200.", "rev-vdW-DF2 single points on 4 structures in our DFT code, with a search for lower electronic states (124 atoms): 222 s on 16 vCPUs (Intel Xeon).", "RPBE single points on 4 structures in our DFT code, with a search for lower electronic states (124 atoms): 106 s on 16 vCPUs (AMD EPYC).", "HSE06-D3(BJ) single points on 4 structures in our DFT code, with a search for lower electronic states (124 atoms): 63 s on one H200.", "ωB97M-V single points on 4 structures in our DFT code, with a search for lower electronic states (124 atoms): 96 s on one H200.", "r²SCAN+rVV10 force constants by finite differences in our DFT code, 5 runs (116 to 124 atoms): 330 to 872 s each on 16 vCPUs (AMD EPYC).", "r²SCAN+rVV10 force constants by finite differences in our DFT code, 2 runs (3 to 8 atoms): 35 to 187 s each on 8 vCPUs (AMD EPYC)."]}